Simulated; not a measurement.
{"formula": "V4MnRu3", "space_group": "P4/mmm", "property": "Bader charges", "method": {"name": "r²SCAN, with Bader's analysis of the density", "program": "our DFT code", "known_error": "In our tests on over 100 crystals, our DFT code's and VASP's mean charges of an element differed by 0.01 e in the median, and by about 0.3 e at most, in perchlorates, where our DFT code's match a calculation with all the electrons."}, "notes": ["Sites are numbered by element in the order of the structure's list, and are given only where an element's atoms differ by 0.05 e or more.", "A Bader charge is not an oxidation state: in a salt it's usually smaller, and in an alloy it also counts how the atoms share the space.", "Our own script averages the atoms' charges, and gives any maximum of the density on a bond between two like atoms of a non-metal or metalloid to those atoms.", "Electrons between the atoms, as in an electride, count as an atom's unless the density has a maximum there.", "The remaining notes are on the crystal's structure and ground state.", "r²SCAN can give a metal moments that are too large, or that the real one lacks, and can choose the wrong order."], "structure": {"cell": {"a": 2.988, "c": 11.95}, "sites": [["V", "2g", 0, 0, 0.1208], ["V", "2g", 0, 0, 0.3742], ["Mn", "1c", 0.5, 0.5, 0], ["Ru", "1d", 0.5, 0.5, 0.5], ["Ru", "2h", 0.5, 0.5, 0.2496]], "relaxed_in": "r²SCAN", "starting_structure": "a calculated one from the Alexandria database"}, "values": {"mean_charges_e": {"V": 0.99, "Mn": -0.5, "Ru": -1.15}, "charges_of_unlike_sites_e": {"V1": 0.86, "V2": 1.12, "Ru1": -1.12, "Ru2": -1.17}, "mean_basin_volumes_Å3": {"V": 9.8, "Mn": 14.1, "Ru": 17.8}}, "ground_state": {"method": "r²SCAN", "program": "our DFT code", "energy_above_hull_meV_per_atom": 53, "magnetic_order": "ferrimagnetic"}, "run_times": {"this_property": ["Our DFT code, r²SCAN single point with Bader charges (8 atoms, 864 k-points, spin-polarised): 91 s on 4 vCPUs (AMD EPYC)."]}}